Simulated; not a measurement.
{"formula": "Sr2NiPd4As3", "space_group": "P-4m2", "property": "electric field gradients and quadrupole couplings", "method": {"name": "r²SCAN", "program": "our DFT code", "known_error": "In our tests on 74 crystals, none a known magnet or with a U, 83 quadrupole couplings lay typically 10% from the measured ones, but small ones can be far off, and in four salts with nearly degenerate d orbitals Fe's Mössbauer splittings were mostly 1.6 to 3 times too large."}, "notes": ["The gradients are for atoms at rest. Vzz is the tensor's principal value of largest size. A coupling is the size of eQVzz/h, for the isotope's tabulated quadrupole moment Q (Stone, IAEA, INDC(NDS)-0833, 2021). A site's number counts its element's sites in the structure's order.", "The gradient at Ni is less sure than the known error says. In our repeats of gradients over 0.3 × 10²¹ V/m² that passed our other checks, our DFT code's and VASP's sizes differed by over a quarter at 17 of 48 sites of Ni and 12 of 44 of Ir, against 4% of all others.", "The gradients are those of the magnetic state, whose order, uneven filling of the orbitals or slight distortion can give a site a gradient or an asymmetry that the structure's symmetry forbids. Where it makes a site's atoms differ, the largest is given. An NQR line leaves out the hyperfine field of that order, which would split it.", "The remaining notes are on the crystal's structure and ground state.", "r²SCAN can give a metal moments that are too large, or that the real one lacks, and can choose the wrong order."], "caution": "Some of these results are doubtful; see the notes after them.", "structure": {"cell": {"a": 4.384, "c": 10.047}, "sites": [["Sr", "2g", 0, 0.5, 0.2453], ["Ni", "1a", 0, 0, 0], ["Pd", "1c", 0.5, 0.5, 0.5], ["Pd", "1d", 0, 0, 0.5], ["Pd", "2g", 0, 0.5, 0.8816], ["As", "1b", 0.5, 0.5, 0], ["As", "2g", 0, 0.5, 0.6327]], "relaxed_in": "r²SCAN", "starting_structure": "a calculated one from the Alexandria database"}, "values": {"sites": {"Sr": {"Vzz_1e21_V_per_m2": -0.5, "asymmetry": 0.87, "isotope": "87Sr", "quadrupole_coupling_size_MHz": 3.72, "highest_NQR_line_MHz": 0.581}, "Ni": {"Vzz_1e21_V_per_m2": -3.89, "asymmetry": 0.0, "isotope": "61Ni", "quadrupole_coupling_size_MHz": 15.2, "highest_NQR_line_MHz": 7.61}, "Pd1": {"Vzz_1e21_V_per_m2": null}, "Pd2": {"Vzz_1e21_V_per_m2": null}, "Pd3": {"Vzz_1e21_V_per_m2": null}, "As1": {"Vzz_1e21_V_per_m2": -4.41, "asymmetry": 0.0, "Vzz_axis": "along c", "isotope": "75As", "quadrupole_coupling_size_MHz": 33.2, "highest_NQR_line_MHz": 16.6}, "As2": {"Vzz_1e21_V_per_m2": 1.7, "asymmetry": 0.25, "Vzz_axis": "along c (towards a neighbouring Pd)", "isotope": "75As", "quadrupole_coupling_size_MHz": 12.8, "highest_NQR_line_MHz": 6.46}}}, "ground_state": {"method": "r²SCAN", "program": "our DFT code", "energy_above_hull_meV_per_atom": 100, "magnetic_order": "antiferromagnetic", "kind_of_order_is_decided_in_this_method": false}, "notes_on_the_results": {"notes": ["In 10²¹ V/m², Vzz comes out as +3.52 (asymmetry 0.00) at Pd1, +4.12 (asymmetry 0.00) at Pd2 and +7.71 (asymmetry 0.40) at Pd3. That isn't given as a value, since it's what is left of large parts that cancel, on which our codes have disagreed.", "By Löwdin's projections, As1's p orbital along the axis of Vzz holds 1.27 electrons, and the two across it 1.25 each on average; As2's p orbital along the axis of Vzz holds 1.20 electrons, and the two across it 1.24 each on average. These counts move charge from anions to cations, so they compare only between sites with like neighbours, and to about 0.03 electron. In our tests an imbalance of under 0.2 electron followed the gradient poorly.", "At Sr and Ni, a coarser mesh of k-points may change the gradient by up to a quarter, or by 0.04 × 10²¹ V/m² where it is small.", "Where the asymmetry is near 1, Vzz's sign and axis say little.", "The remaining notes are on the crystal's structure and ground state.", "The magnetic order is undecided, since the lowest states are too close to rank with confidence."]}, "run_times": {"this_property": ["Our DFT code, r²SCAN single point with electric field gradients, 2 runs (20 atoms, spin-polarised): 2.4 min (484 k-points) and 2.5 min (256 k-points) on 16 vCPUs (Intel Xeon).", "Our DFT code, r²SCAN single point (20 atoms, 256 k-points, spin-polarised): 3.0 min on 16 vCPUs (Intel Xeon).", "Together these used 2.1 vCPU-hours."]}}